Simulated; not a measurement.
{"formula": "MnFe2O4", "space_group": "Fd-3m", "property": "relaxed structure and ground state", "method": {"name": "B3LYP", "program": "dft", "in_general": "The crystal is relaxed with density functional theory in a plane-wave PAW code, using B3LYP, a hybrid functional that was fitted to molecules, with a fifth of exact exchange, with spin. DFT starts from a learned potential's guess (PET-MAD or PET-OMat) where that lies near the starting structure, and from the starting structure too where the guess goes far. A few collinear magnetic orders are tried wherever a moment survives, and the relaxation keeps the starting symmetry unless such an order lowers it. All this is at 0 K, for perfectly ordered crystals, without zero-point energy, spin–orbit coupling, a Hubbard U or long-range dispersion forces. Here r²SCAN relaxes each crystal first and searches its magnetic orders. B3LYP then relaxes it again on a coarser k-mesh, and its energy is corrected to the usual mesh by the change that r²SCAN shows between the two. In HSE06, where we tested it, that leaves an error of about 2 meV per atom in an insulator, and up to 20 in a metal. Where both functionals give a crystal no moments and a gap of over 0.15 eV, and r²SCAN shows that the coarser mesh displaces its structure, that is corrected in the same way.", "caveats": ["It is calculated as a normal spinel, with all the Mn on the tetrahedral sites. Real samples are partly inverted."]}, "caution": "Some of these results are doubtful; see the notes after them.", "values": {"volume_Å3_per_atom": 11.24, "density_g_per_cm3": 4.87, "formation_energy_eV_per_atom": -1.911, "band_gap_eV": 1.59, "least_direct_gap_eV": 1.59, "magnetic_order": "ferrimagnetic", "net_spin_moment_μB_per_formula_unit": 5.0, "largest_atomic_spin_moment_μB": 3.97}, "structure": {"origin_choice": 2, "cell": {"a": 8.569}, "sites": [["Mn", "8a", 0.125, 0.125, 0.125], ["Fe", "16d", 0.5, 0.5, 0.5], ["O", "32e", 0.261, 0.261, 0.261]], "relaxed_in": "B3LYP", "starting_structure": "a measured one from the Crystallography Open Database", "before_relaxation": {"space_group": "Fd-3m", "origin_choice": 2, "cell": {"a": 8.498}, "sites": [["Mn", "8a", 0.125, 0.125, 0.125], ["Fe", "16d", 0.5, 0.5, 0.5], ["O", "32e", 0.2639, 0.2639, 0.2639]]}}, "measured": ["The calculation began from the structure of COD 1528316 (Antic et al., The Journal of Physical Chemistry B, 2004)."], "notes_on_the_results": {"notes": ["Relaxed MnFe₂O₄: space group Fd-3m, 14 atoms in the primitive cell, 11.24 Å³ per atom, 4.87 g/cm³", "Neighbours: Mn has 4 O at 2.02 Å [MnO₄ tetrahedron]. Fe has 6 O at 2.05 Å [FeO₆ octahedron, angles 85 to 95°]. O has 1 Mn at 2.02 Å and 3 Fe at 2.05 Å. The shortest Fe–Fe distance is 3.03 Å, Mn–Fe 3.55 Å and Mn–Mn 3.71 Å.", "Formation energy: −1.911 eV per atom, from antiferromagnetic δ-Mn (space group Im-3m, not its usual form), ferromagnetic bcc Fe (space group Im-3m) and O₂ molecules.", "Magnetism: ferrimagnetic, with a net moment of 5.00 μB per formula unit (μ₀M = 0.741 T). Spins are parallel out to 3.03 Å, and opposed in all of the Fe–Mn pairs at 3.55 Å and in none of the Mn–Mn pairs at 3.71 Å. The moments within atomic spheres, whose radii are about 0.4 of each atom's shortest bond and so grow with it, are Mn −3.92, Fe 3.97, O 0.27 μB. r²SCAN searched the magnetic orders from ten collinear starts. B3LYP ran two states with opposed spins, and the lowest was then relaxed in it, as were parallel spins. In B3LYP it lies 193 meV per Mn or Fe atom below them. In r²SCAN itself, the best order with opposed spins lies 288 meV per Mn or Fe atom below parallel spins.", "r²SCAN had relaxed the crystal to 10.81 Å³ per atom.", "The first relaxation, in r²SCAN, ended with no gap, so B3LYP was also started from the starting structure. That start ended within 4 meV per atom of the first, which is too near to rank them on these k-meshes. The first one's result is given.", "Band gap (B3LYP): 1.59 eV, direct, at Γ. Both edges belong to the minority spin. On this structure r²SCAN's gap is 0.18 eV, and direct."]}, "run_times": {"this_calculation": ["r²SCAN single point, 36 runs (spin-polarised): from 9 s (14 atoms, 4×4×4 k-mesh) to 62 s (14 atoms, 8×8×8 k-mesh) on 4 vCPUs, summing to 14 min.", "r²SCAN single point, 3 runs (28 atoms, 64 k-points, spin-polarised, light settings): 26 to 77 s each on 16 vCPUs, summing to 2.7 min.", "r²SCAN relaxation, 3 runs (14 atoms, spin-polarised): from 19 s (6×6×6 k-mesh, 4 steps) to 41 s (5×5×5 k-mesh, 7 steps) on 16 vCPUs (Intel Xeon), summing to 89 s.", "r²SCAN+U single point, 13 runs (spin-polarised): from 6 s (14 atoms, 4×4×4 k-mesh, light settings) to 25 s (28 atoms, 32 k-points, light settings) on 4 vCPUs, summing to 3.0 min.", "r²SCAN+U single point (28 atoms, 32 k-points, spin-polarised, light settings): 24 s on 16 vCPUs (Intel Xeon).", "B3LYP single point, 11 runs (14 atoms, 4×4×4 k-mesh, spin-polarised): 32 s to 4.4 min each on 16 vCPUs, summing to 17 min.", "PBEsol+U single point, 5 runs (14 atoms, 16 k-points, spin-polarised): 3 to 5 s each on 4 vCPUs (Intel Xeon), summing to 20 s.", "B3LYP relaxation, 5 runs (14 atoms, 4×4×4 k-mesh, spin-polarised): from 2.2 min (5 steps) to 6.6 min (4 steps) on 16 vCPUs, summing to 22 min.", "r²SCAN single point with band energies (14 atoms, 8×8×8 k-mesh, bands at 47 k-points, spin-polarised): 37 s on 16 vCPUs (Intel Xeon).", "r²SCAN single point with band energies (14 atoms, 8×8×8 k-mesh, bands at 2 k-points, spin-polarised): 37 s on 4 vCPUs (Intel Xeon).", "Together these used 13 vCPU-hours."]}}